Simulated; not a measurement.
{"formula": "LaTcSi", "space_group": "P4/nmm", "property": "relaxed structure and formation energy", "method": {"name": "r²SCAN", "program": "dft", "known_error": "On alloys and other crystals with few anions or none in our tests, it missed measured formation enthalpies by 0.05 eV per atom and volumes by 1.5% on average. Its competing phases and elements may have used any of our builds. Put on one zero, their energies agreed within 0.13 meV per atom in nine of ten, but about one magnetic run in fifty ended in another state."}, "notes": ["A learned potential took the relaxation's first steps, and DFT finished it. No distortion of lower symmetry was looked for, except any that an order of spins or orbitals brings, so the crystal may be unstable against one.", "The hull is built from a list of measured and predicted phases of these elements, in the same method. Most of those were relaxed by a learned potential and then loosely by DFT, which in a few left the potential's cell as it was.", "In our tests the cohesive energies of 22 transition metals missed by 0.4 eV per atom on average, and a compound carries its elements' errors in proportion.", "The density takes Tc's mass number as 98.", "The states at the Fermi level are averaged over about 0.1 eV.", "The formation energy is relative to double hcp La, hcp Tc and diamond Si.", "Our list of phases has no other structure of this formula, so none was compared.", "Technetium has no stable isotope, so this crystal is radioactive."], "structure": {"origin_choice": 2, "cell": {"a": 4.425, "c": 6.734}, "sites": [["La", "2c", 0.25, 0.25, 0.309], ["Tc", "2a", 0.75, 0.25, 0], ["Si", "2c", 0.25, 0.25, 0.8366]], "relaxed_in": "r²SCAN", "before_relaxation": {"source": "a calculated one from the Open Quantum Materials Database", "space_group": "P4/nmm", "origin_choice": 2, "cell": {"a": 4.42, "c": 6.746}, "sites": [["La", "2c", 0.25, 0.25, 0.3118], ["Tc", "2a", 0.75, 0.25, 0], ["Si", "2c", 0.25, 0.25, 0.8323]]}}, "values": {"formation_energy_eV_per_atom": -0.635, "energy_above_hull_meV_per_atom": 0, "cohesive_energy_eV_per_atom": 5.59, "band_gap_eV": 0.0, "states_at_fermi_level_per_eV_per_atom": 0.52, "unenhanced_sommerfeld_coefficient_mJ_per_K2_per_mol_of_atoms": 1.23, "density_g_per_cm3": 6.67, "volume_Å3_per_atom": 21.98, "magnetic_order": "none", "dimensions_of_bonding": 3, "is_polar": false, "nearest_neighbours_Å": {"Tc–Si": 2.47, "La–Tc": 3.04}, "neighbours": {"La": "4 Tc at 3.04 Å and 6 Si (1 at 3.18, 4 at 3.28 and 1 at 3.55 Å)", "Tc": "4 Si at 2.47 Å, 4 La at 3.04 Å and 4 Tc at 3.13 Å", "Si": "4 Tc at 2.47 Å and 6 La (1 at 3.18, 4 at 3.28 and 1 at 3.55 Å)"}, "shortest_distances_of_other_pairs_Å": {"Si–Si": 3.83}, "lowest_mixture_of_other_formulas": [{"formula": "LaTc4Si2", "space_group": "Cmmm", "share_of_atoms": 0.583, "formation_energy_eV_per_atom": -0.543, "structure_is_from": "OQMD"}, {"formula": "La5Si3", "space_group": "I4/mcm", "share_of_atoms": 0.222, "formation_energy_eV_per_atom": -0.676, "structure_is_from": "the Materials Project"}, {"formula": "La4Si3", "space_group": "I-43d", "share_of_atoms": 0.194, "formation_energy_eV_per_atom": -0.762, "structure_is_by_analogy": true}], "energy_above_that_mixture_meV_per_atom": -20}, "notes_on_the_results": {"notes": ["The relaxed crystal is itself among the listed phases, one built by analogy with a form of LaRuSi.", "No lower state came from starting with parallel or opposed spins."]}, "run_times": {"relaxation_and_ground_state": ["The learned potential PET-MAD, first guess at the structure, which DFT may not use (6 atoms): 16 s on 4 vCPUs (Intel Xeon).", "r²SCAN single point, 10 runs: from 8 s (6 atoms, 256 k-points, light settings) to 25 s (12 atoms, 128 k-points, spin-polarised, light settings) on 4 vCPUs (Intel Xeon), summing to 2.8 min.", "r²SCAN single point (12 atoms, 128 k-points, spin-polarised, light settings): 17 s on 16 vCPUs (Intel Xeon).", "r²SCAN relaxation (6 atoms, 294 k-points, 6 steps): 16 s on 4 vCPUs (Intel Xeon).", "r²SCAN single point with band energies (6 atoms, 384 k-points, bands at 160 k-points): 15 s on 4 vCPUs (Intel Xeon).", "Together these used 19 vCPU-minutes."]}}